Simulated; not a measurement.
{"formula": "La3Ir2Cu3", "space_group": "Cmcm", "property": "orbital make-up of the electronic states", "method": {"name": "r²SCAN, with Löwdin's projections of the states", "program": "our DFT code", "known_error": "In our tests on 61 crystals, our DFT code and VASP agreed within 0.05 eV on a centre and 1 point on a share nine times in ten, but another choice of orbitals often changes a share by 10 to 60% of itself, and typically moves a centre by 0.1 eV, or by 0.3 for an early metal's d and 0.7 for a metal's p."}, "notes": ["Our DFT code projects the states on free atoms' orbitals, made orthogonal by Löwdin's method, and our own script averages over energy, so counts and shares are approximate.", "A shell's centre is the mean energy of the middle 80% of its filled states, over all its element's atoms, and its marks are the means around their 10% and 90% points. Its count includes its share of the bonds, so a formally empty shell has one too.", "Energies are from the Fermi level, and states are counted down to −12 eV, or −17 for La 5d. A shell may have gaps between its marks, so its centre is a mean and needn't be a level. Weight in a distant band can pull a mark far out, and the centre too.", "Densities of states are of both spins, and are converged to about 5%, except beside narrow peaks and in dips. Those at the Fermi level are averaged over about 0.1 eV, so beside a steep edge they take in its tail.", "The rest of the states lies in shells that aren't named, such as most elements' outer s, or in no orbital, as between the atoms. Most metals' empty p shells aren't projected on, so their neighbours' counts and shares take in part of that weight.", "The d shell of La is wide enough to take in part of the neighbours' states, so its weight in the filled states and at the Fermi level can be too high.", "The f shell of La is empty in the free atom, so its count is mixed in from other states, and its weight in the filled states and at the Fermi level depends much on the projection.", "These states are calculated without spin–orbit coupling, which would split Ir 5d."], "structure": {"cell": {"a": 4.202, "b": 10.749, "c": 15.848}, "sites": [["La", "4c", 0, 0.0932, 0.25], ["La", "8f", 0, 0.3618, 0.0842], ["Ir", "8f", 0, 0.3331, 0.6187], ["Cu", "4c", 0, 0.8009, 0.25], ["Cu", "8f", 0, 0.0754, 0.0558]], "relaxed_in": "r²SCAN", "starting_structure": "a calculated one from the Alexandria database"}, "values": {"filled_shells": {"La 5d": {"electrons_per_atom": 2.2, "centre_eV": -2.55, "lower_mark_eV": -4.7, "upper_mark_eV": -0.4}, "La 4f": {"electrons_per_atom": 0.2, "centre_eV": -2.03, "lower_mark_eV": -3.8, "upper_mark_eV": -0.4}, "Ir 5d": {"electrons_per_atom": 8.2, "centre_eV": -2.39, "lower_mark_eV": -4.0, "upper_mark_eV": -1.1}, "Cu 3d": {"electrons_per_atom": 9.7, "centre_eV": -3.07, "lower_mark_eV": -3.9, "upper_mark_eV": -1.8}}, "states_at_the_fermi_level_per_eV_per_atom": 0.57, "mean_states_per_eV_per_atom_in_ranges_from_the_fermi_level": {"−1.5 to 0 eV": 0.66, "−0.3 to 0 eV": 0.53, "0 to 0.3 eV": 0.62, "0 to 1.5 eV": 0.8}, "shares_at_the_fermi_level_percent": {"La 5d": 49, "Ir 5d": 15, "Cu 3d": 7, "La 4f": 4, "the rest": 25}, "states_at_the_fermi_level_per_eV_per_atom_of_its_element": {"La 5d": 0.74, "La 4f": 0.064, "Ir 5d": 0.34, "Cu 3d": 0.1}}, "ground_state": {"method": "r²SCAN", "program": "our DFT code", "energy_above_hull_meV_per_atom": 49, "magnetic_order": "none"}, "notes_on_the_results": {"notes": ["Within 1.5 eV of the Fermi level the density of states, per eV and atom and averaged over about 0.1 eV, is highest (1.32) at the lower end of that range. Within 1.5 eV of the Fermi level it is lowest (0.48) at −0.60 eV."]}, "run_times": {"this_property": ["Our DFT code, r²SCAN single point with density of states (16 atoms, 243 k-points, 1,445-point k-mesh for the density of states): 75 s on 16 vCPUs (AMD EPYC)."]}}